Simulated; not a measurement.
{"formula": "YNiCu2Ga4", "space_group": "R-3m", "property": "relaxed structure and formation energy", "method": {"name": "r²SCAN", "program": "dft", "known_error": "On alloys and other crystals with few anions or none in our tests, it missed measured formation enthalpies by 0.05 eV per atom and volumes by 1.5% on average. Its competing phases and elements may have used any of our builds. Put on one zero, their energies agreed within 0.13 meV per atom in nine of ten, but about one magnetic run in fifty ended in another state."}, "notes": ["A learned potential took the relaxation's first steps, and DFT finished it. No distortion of lower symmetry was looked for, except any that an order of spins or orbitals brings, so the crystal may be unstable against one.", "The hull is built from a list of measured and predicted phases of these elements, in the same method. Most of those were relaxed by a learned potential and then loosely by DFT, which in a few left the potential's cell as it was.", "In our tests the cohesive energies of 22 transition metals missed by 0.4 eV per atom on average, and a compound carries its elements' errors in proportion.", "The states at the Fermi level are averaged over about 0.1 eV.", "A label such as Ga1 counts that element's sites, in the structure's order.", "The formation energy is relative to hcp Y (ferromagnetic in r²SCAN, unlike the real metal; the moments lower that metal by about 40 meV per Y atom), ferromagnetic fcc Ni, fcc Cu and α-Ga.", "Our list of phases has no other structure of this formula, so none was compared."], "values": {"formation_energy_eV_per_atom": -0.364, "energy_above_hull_meV_per_atom": 105, "cohesive_energy_eV_per_atom": 3.85, "band_gap_eV": 0.0, "states_at_fermi_level_per_eV_per_atom": 0.37, "unenhanced_sommerfeld_coefficient_mJ_per_K2_per_mol_of_atoms": 0.87, "density_g_per_cm3": 7.37, "volume_Å3_per_atom": 15.59, "magnetic_order": "none", "dimensions_of_bonding": 3, "is_polar": false, "nearest_neighbours_Å": {"Cu–Ga": 2.47, "Ni–Ga": 2.5, "Y–Ga": 2.98}, "neighbours": {"Y": "6 Ga at 2.98 Å", "Ni": "8 Ga (2 at 2.50 and 6 at 2.53 Å) and 6 Cu at 2.95 Å", "Cu": "7 Ga (3 at 2.47, 3 at 2.51 and 1 at 2.68 Å) and 3 Ni at 2.95 Å", "Ga1": "4 Cu (3 at 2.51 and 1 at 2.68 Å), 3 Ni at 2.53 Å and 6 Ga (3 at 2.85 and 3 at 2.98 Å)", "Ga2": "3 Cu at 2.47 Å, 1 Ni at 2.50 Å, 3 Ga at 2.85 Å and 3 Y at 2.98 Å"}, "shortest_distances_of_other_pairs_Å": {"Y–Cu": 3.46}, "lowest_mixture_of_other_formulas": [{"formula": "Y2Cu3Ga5", "space_group": "Ibam", "share_of_atoms": 0.521, "formation_energy_eV_per_atom": -0.536, "structure_is_from": "Alexandria"}, {"formula": "Ni2Ga3", "space_group": "P-3m1", "share_of_atoms": 0.312, "formation_energy_eV_per_atom": -0.426, "structure_is_from": "the Materials Project"}, {"formula": "YCu3Ga2", "space_group": "Cmmm", "share_of_atoms": 0.094, "formation_energy_eV_per_atom": -0.417, "structure_is_by_analogy": true}, {"formula": "YCu9Ga4", "space_group": "I4/mcm", "share_of_atoms": 0.073, "formation_energy_eV_per_atom": -0.239, "structure_is_by_analogy": true}], "energy_above_that_mixture_meV_per_atom": 105}, "structure": {"cell": {"a": 4.087, "c": 25.863}, "sites": [["Y", "3a", 0, 0, 0], ["Ni", "3b", 0, 0, 0.5], ["Cu", "6c", 0, 0, 0.2353], ["Ga", "6c", 0, 0, 0.1316], ["Ga", "6c", 0, 0, 0.4034]], "relaxed_in": "r²SCAN", "before_relaxation": {"source": "a calculated one from the Alexandria database", "space_group": "R-3m", "cell": {"a": 4.138, "c": 26.024}, "sites": [["Y", "3a", 0, 0, 0], ["Ni", "3b", 0, 0, 0.5], ["Cu", "6c", 0, 0, 0.2376], ["Ga", "6c", 0, 0, 0.1317], ["Ga", "6c", 0, 0, 0.4021]]}}, "notes_on_the_results": {"notes": ["No lower state came from starting with parallel or opposed spins."]}, "run_times": {"relaxation_and_ground_state": ["The learned potential PET-OMat, first guess at the structure, which DFT may not use (8 atoms): 7 s on 4 vCPUs (AMD EPYC).", "r²SCAN single point, 7 runs (8 atoms): from 5 s (392 k-points, light settings) to 17 s (338 k-points, spin-polarised, light settings) on 4 vCPUs, summing to 87 s.", "r²SCAN single point, 3 runs (16 atoms, spin-polarised, light settings): from 9 s (169 k-points) to 25 s (196 k-points) on 16 vCPUs (Intel Xeon), summing to 55 s.", "r²SCAN relaxation (8 atoms, 392 k-points, 5 steps): 6 s on 16 vCPUs (AMD EPYC).", "r²SCAN single point with band energies (8 atoms, 432 k-points, bands at 213 k-points): 8 s on 16 vCPUs (Intel Xeon).", "Together these used 25 vCPU-minutes."]}}